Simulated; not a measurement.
{"formula": "KAcCr2O8", "space_group": "P-3m1", "property": "Bader charges", "method": {"name": "r²SCAN, with Bader's analysis of the density", "program": "our DFT code", "known_error": "In our tests on over 100 crystals, our DFT code's and VASP's mean charges of an element differed by 0.01 e in the median, and by about 0.3 e at most, in perchlorates, where our DFT code's match a calculation with all the electrons."}, "notes": ["Sites are numbered by element in the order of the structure's list, and are given only where an element's atoms differ by 0.05 e or more.", "A Bader charge is not an oxidation state: in a salt it's usually smaller, and in an alloy it also counts how the atoms share the space.", "Our own script averages the atoms' charges, and gives any maximum of the density on a bond between two like atoms of a non-metal or metalloid to those atoms.", "The values leave out spin–orbit coupling.", "The remaining notes are on the crystal's structure and ground state.", "In a chromate or an alkali metal's vanadate, the gap in r²SCAN can be too wide, as four were by 15 to 23% in our tests."], "values": {"mean_charges_e": {"K": 0.9, "Cr": 2.21, "Ac": 2.43, "O": -0.97}, "charges_of_unlike_sites_e": {"O1": -0.78, "O2": -1.03}, "mean_basin_volumes_Å3": {"K": 20.7, "Cr": 7.3, "Ac": 23.8, "O": 19.4}}, "structure": {"cell": {"a": 5.882, "c": 7.774}, "sites": [["K", "1a", 0, 0, 0], ["Cr", "2d", "1/3", "2/3", 0.2146], ["Ac", "1b", 0, 0, 0.5], ["O", "2d", "1/3", "2/3", 0.0099], ["O", "6i", 0.1801, 0.8199, 0.2863]], "relaxed_in": "r²SCAN", "starting_structure": "a calculated one from the Alexandria database"}, "ground_state": {"method": "r²SCAN", "program": "our DFT code", "energy_above_hull_meV_per_atom": 30, "magnetic_order": "none"}, "notes_on_the_results": {"notes": ["The basins leave out 8% of the cell, where the density is under 0.001 electrons per bohr³."]}, "run_times": {"this_property": ["Our DFT code, r²SCAN single point with Bader charges (12 atoms, 240 k-points): 35 s on 4 vCPUs (Intel Xeon)."]}}